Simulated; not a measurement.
{"formula": "Cs2SiP2", "space_group": "Ibam", "property": "relaxed structure and formation energy", "method": {"name": "r²SCAN+rVV10", "program": "dft", "known_error": "On compounds with a large volume per atom in our tests, it missed measured formation enthalpies by 0.06 eV per atom and volumes by 1.7% on average. Its competing phases and elements may have used any of our builds. Put on one zero, their energies agreed within 0.13 meV per atom in nine of ten, but about one magnetic run in fifty ended in another state."}, "notes": ["A learned potential took the relaxation's first steps, and DFT finished it. No distortion of lower symmetry was looked for, except any that an order of spins or orbitals brings, so the crystal may be unstable against one.", "The hull is built from a list of measured and predicted phases of these elements, in the same method. Most of those were relaxed by a learned potential and then loosely by DFT, which in a few left the potential's cell as it was.", "The formation energy is relative to bcc Cs, diamond Si and black P (measured enthalpies usually start from red P or else from white P, which lies higher).", "Our list of phases has no other structure of this formula, so none was compared.", "The gap in r²SCAN+rVV10 is typically 20 to 30% too narrow, by our tests."], "structure": {"cell": {"a": 7.413, "b": 14.144, "c": 6.171}, "sites": [["Cs", "8j", 0.1624, 0.351, 0], ["Si", "4a", 0, 0, 0.25], ["P", "8j", 0.153, 0.0874, 0]], "relaxed_in": "r²SCAN+rVV10", "before_relaxation": {"source": "a measured one from the Crystallography Open Database", "space_group": "Ibam", "cell": {"a": 7.462, "b": 14.127, "c": 6.196}, "sites": [["Cs", "8j", 0.1636, 0.3511, 0], ["Si", "4a", 0, 0, 0.25], ["P", "8j", 0.152, 0.0873, 0]]}}, "values": {"formation_energy_eV_per_atom": -0.643, "energy_above_hull_meV_per_atom": 0, "cohesive_energy_eV_per_atom": 3.34, "band_gap_eV": 1.57, "gap_is_direct": false, "least_direct_gap_eV": 1.83, "density_g_per_cm3": 3.65, "volume_Å3_per_atom": 32.35, "magnetic_order": "none", "dimensions_of_bonding": 3, "is_polar": false, "nearest_neighbours_Å": {"Si–P": 2.28, "Cs–P": 3.49}, "neighbours": {"Cs": "6 P at 3.49 to 3.88 Å and 2 Si at 3.62 Å", "Si": "4 P at 2.28 Å [SiP₄ tetrahedron, angles 95 to 120°]", "P": "2 Si at 2.28 Å (85° apart) and 6 Cs at 3.49 to 3.88 Å"}, "shortest_distances_of_other_pairs_Å": {"Si–Si": 3.09, "Cs–Cs": 3.91}, "lowest_mixture_of_other_formulas": [{"formula": "Cs5SiP3", "space_group": "Pnma", "share_of_atoms": 0.6, "formation_energy_eV_per_atom": -0.584, "structure_is_from": "the Materials Project"}, {"formula": "CsSi2P3", "space_group": "C2/c", "share_of_atoms": 0.4, "formation_energy_eV_per_atom": -0.457, "structure_is_by_analogy": true}], "energy_above_that_mixture_meV_per_atom": -110}, "measured": ["Measured at an unlisted temperature: a = 7.462 Å, b = 14.127 Å and c = 6.196 Å (Eisenmann and Klein, Journal of the Less Common Metals, 1991; COD 1008522). The relaxed volume is 0.9% smaller. In the measured cell, the relaxed fractional coordinates put every atom within 0.01 Å of its measured place.", "Measured: volume 32.66 Å³/atom (diffraction)."], "notes_on_the_results": {"notes": ["Through its 4 P, Si shares edges with 2 Si. That count leaves out Cs.", "The relaxed crystal is itself among the listed phases, one from the Materials Project, and the Materials Project or the COD lists a sample in its space group.", "No moments survive from a start with parallel spins.", "The band gap is indirect, from the zone-boundary point k = (0, 1, 0) to a point near k = (0.33, 0, 0.38). The least direct gap lies at the zone-boundary point k = (0, 1, 0). Here k is in the reciprocal axes of the conventional cell."]}, "run_times": {"relaxation_and_ground_state": ["r²SCAN+rVV10 single point, 2 runs (10 atoms): 12 s (135 k-points) and 13 s (32 k-points, spin-polarised) on 4 vCPUs (AMD EPYC).", "r²SCAN+rVV10 relaxation (10 atoms, 32 k-points, 5 steps): 14 s on 4 vCPUs (AMD EPYC).", "r²SCAN+rVV10 single point with band energies (10 atoms, 32 k-points, bands at 49 k-points): 8 s on 16 vCPUs (AMD EPYC).", "r²SCAN+rVV10 single point with band energies, 2 runs (10 atoms, 32 k-points): 10 s (bands at 14 k-points) and 10 s (bands at 15 k-points) on 4 vCPUs (AMD EPYC).", "Together these used 6.1 vCPU-minutes."]}}